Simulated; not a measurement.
{"material": "Ni₂In", "family": "compounds of solder joints and wire bonds", "design": {"compound": "Ni2In", "pad": "Ni", "solder": "In"}, "formula": "Ni2In", "started_from": "a measured structure of the plain compound (source paper unknown; Crystallography Open Database 7063465)", "space_group_of_that_start": "P6_3/mmc", "method": "r²SCAN, at 0 K, with the cell and atoms relaxed and without spin–orbit coupling", "check_against_measurements": {"summary": "For plain compounds the change of volume passed its check against diffraction, where differences between two missed by 1.6 percentage points (root mean square, 106 crystals), or 2.1 for those of Fe and Co (19). Differences in the heat missed calorimetry's by 11 kJ for each mole of atoms on 44 crystals, and by 9 on 8 of Fe and Co. Young's modulus was compared with measurements on 15, one of them calculated in another structure, while Fe₃Al, tried later, gave no value. The energy above rivals is unchecked.", "properties": {"change of volume": {"bar": "met", "least_change_taken_as_resolved": "2.2 percentage points"}, "heat of reaction": {"bar": "missed, with an error in a change of 11 kJ for each mole of atoms, against a bar of 8 and 27 for predicting no change", "least_change_taken_as_resolved": "11.1 kJ/mol of atoms"}, "Young's modulus": {"bar": "missed, with an error in a ratio of a factor of 1.33, against a bar of 1.22 and 1.58 for predicting no change", "least_change_taken_as_resolved": "34%"}}}, "warnings": "The compound is in the lowest of the ordered structures that were tried, which isn't always the one that is known, and it may form only when hot or under pressure. Most measured compounds of Cu, Ni, Fe and Co give out more heat than is calculated, so a positive heat needn't mean that one doesn't form. The rivals are the elements and a list of binary compounds, calculated in the same way, with no solid solutions or ternary compounds. Phonons aren't tested.", "volume_change_on_forming_from_the_solid_elements_percent": -13.77, "heat_of_formation_kJ_per_mole_of_atoms": -1.0, "energy_above_its_rivals_kJ_per_mole_of_atoms": 13.31, "rivals_lowest_mixture_by_shares_of_the_atoms": {"Ni": 0.333, "NiIn": 0.667}, "largest_move_of_an_atom_on_relaxing_angstrom": 0.0, "largest_strain_of_the_cells_shape_percent": 0.4, "passes_the_test_of_stability": true, "test_of_stability": "On relaxing, no atom moves by over 0.6 Å and the cell's shape strains by at most 12%. The crystal also lies at most 5 kJ for each mole of atoms above its rivals, or, if the compound without additives already lies above its own rivals, at most 5 kJ more than that.", "volume_cubic_angstrom_per_atom": 13.597, "density_g_per_cm3": 9.452, "structure_before_relaxing": {"cell_angstrom": [[4.189, 0.0, 0.0], [-2.0945, 3.6278, 0.0], [0.0, 0.0, 5.123]], "symbols": ["Ni", "Ni", "Ni", "Ni", "In", "In"], "fractional_positions": [[0.0, 0.0, 0.0], [0.0, 0.0, 0.5], [0.33333, 0.66667, 0.25], [0.66667, 0.33333, 0.75], [0.33333, 0.66667, 0.75], [0.66667, 0.33333, 0.25]]}, "structure_after_relaxing": {"cell_angstrom": [[4.2634, 0.0, 0.0], [-2.1317, 3.6922, 0.0], [0.0, 0.0, 5.1829]], "symbols": ["Ni", "Ni", "Ni", "Ni", "In", "In"], "fractional_positions": [[0.0, 0.0, 0.0], [0.0, 0.0, 0.5], [0.33333, 0.66667, 0.25], [0.66667, 0.33333, 0.75], [0.33333, 0.66667, 0.75], [0.66667, 0.33333, 0.25]]}, "hill_moduli_GPa": {"young": 90.1, "bulk": 155.4, "shear": 32.1}, "elastic_constants_in_the_relaxed_structures_axes_GPa": [[227.3, 184.9, 70.3, -0.0, -0.0, 0.0], [184.9, 227.3, 70.3, -0.0, -0.0, -0.0], [70.3, 70.3, 296.1, -0.0, -0.0, -0.0], [-0.0, -0.0, -0.0, 19.0, -0.0, 0.0], [-0.0, -0.0, -0.0, -0.0, 19.0, -0.0], [0.0, -0.0, -0.0, 0.0, -0.0, 21.2]], "elasticity": "Voigt order xx, yy, zz, yz, xz, xy, with engineering shears, from stresses under strains of about 1% with the atoms relaxed. The moduli are Hill's means for random grains.", "run_times": ["r²SCAN relaxation of the cell, 2 runs (6 atoms): 31 to 145 s each on 4 vCPUs (AMD EPYC).", "r²SCAN relaxation in a strained cell, 3 runs (6 atoms): 53 to 163 s each on 16 vCPUs (AMD EPYC, Intel Xeon).", "r²SCAN relaxation in a strained cell, 2 runs (6 atoms): 26 to 34 s each on 4 vCPUs (AMD EPYC).", "r²SCAN bands in the DFT code (6 atoms): 12 s on 16 vCPUs (Intel Xeon)."]}